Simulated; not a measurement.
{"formula": "CaCoGa5", "space_group": "P4/mmm", "property": "electric field gradients and quadrupole couplings", "method": {"name": "r²SCAN", "program": "dft", "known_error": "In our tests on 74 crystals, 83 quadrupole couplings of various elements lay typically 10% from the measured ones, and within 25% four times in five, though small ones can be far off."}, "notes": ["The gradients are for atoms at rest. Vzz is the tensor's principal value of largest size. A coupling is the size of eQVzz/h, for the isotope's tabulated quadrupole moment Q (Stone, IAEA, INDC(NDS)-0833, 2021). A site's number counts its element's sites in the structure's order.", "The remaining notes are on the crystal's structure and ground state.", "r²SCAN puts the magnetic metals Cr, Fe and Co too low in energy beside many of their compounds, so one that has been made can seem unstable, most of all where that element is among its competing phases."], "caution": "Some of these results are doubtful; see the notes after them.", "values": {"sites": {"Ca": {"Vzz_1e21_V_per_m2": 0.19, "asymmetry": 0.0, "isotope": "43Ca", "quadrupole_coupling_size_MHz": 0.184, "highest_NQR_line_MHz": 0.039}, "Co": {"Vzz_1e21_V_per_m2": -0.97, "asymmetry": 0.0, "isotope": "59Co", "quadrupole_coupling_size_MHz": 9.85, "highest_NQR_line_MHz": 2.11}, "Ga1": {"Vzz_1e21_V_per_m2": 3.07, "asymmetry": 0.0, "Vzz_axis": "along c", "isotope": "69Ga", "quadrupole_coupling_size_MHz": 12.7, "highest_NQR_line_MHz": 6.35}, "Ga2": {"Vzz_1e21_V_per_m2": 11.6, "asymmetry": 0.56, "Vzz_axis": "at right angles to c", "isotope": "69Ga", "quadrupole_coupling_size_MHz": 48.1, "highest_NQR_line_MHz": 25.3}}}, "structure": {"cell": {"a": 4.2, "c": 6.779}, "sites": [["Ca", "1a", 0, 0, 0], ["Co", "1b", 0, 0, 0.5], ["Ga", "1c", 0.5, 0.5, 0], ["Ga", "4i", 0, 0.5, 0.3113]], "relaxed_in": "r²SCAN", "starting_structure": "a calculated one from the Alexandria database"}, "ground_state": {"method": "r²SCAN", "program": "dft", "energy_above_hull_meV_per_atom": 71, "magnetic_order": "none"}, "notes_on_the_results": {"notes": ["By Löwdin's projections, Ga1's p orbital along the axis of Vzz holds 0.64 electrons, and the two across it 0.71 each on average; Ga2's p orbital along the axis of Vzz holds 0.53 electrons, and the two across it 0.76 each on average. These counts move charge from anions to cations, so they compare only between sites with like neighbours, and to about 0.03 electron. In our tests such counts followed large changes of a gradient, but not always those of about 10%.", "At Ca and Co, a coarser mesh of k-points may change the gradient by up to a quarter, or by 0.04 × 10²¹ V/m² where it is small."]}, "run_times": {"this_property": ["r²SCAN single point with electric field gradients (7 atoms, 3,200 k-points): 17 s on 16 vCPUs (AMD EPYC).", "r²SCAN single point with electric field gradients (7 atoms, 1,536 k-points): 27 s on 4 vCPUs (AMD EPYC).", "r²SCAN single point (7 atoms, 720 k-points): 15 s on 4 vCPUs (AMD EPYC).", "Together these used 7.3 vCPU-minutes."]}}